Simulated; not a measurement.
{"formula": "Nb2O5", "space_group": "P2_1/m", "property": "band gap", "method": {"name": "HSE06, without phonons or spin–orbit coupling, but for the values that name the coupling", "program": "dft"}, "notes": ["HSE06's band edges were sought on its k-mesh, at points where the ground state's bands lie at or near their edges, and where its own levels pointed to a narrower gap. So a place that symmetry doesn't fix is usually taken from those bands, and is only rough.", "Coordinates of k are in the reciprocal axes of the conventional cell."], "caution": "The crystal's structure or ground state is in some doubt; see the notes after the results.", "structure": {"cell": {"a": 6.658, "b": 3.792, "c": 6.843, "beta": 90.36}, "sites": [["Nb", "2e", 0.1984, 0.25, 0.106], ["Nb", "2e", 0.734, 0.25, 0.3088], ["O", "2e", 0.0327, 0.25, 0.3223], ["O", "2e", 0.251, 0.25, 0.7914], ["O", "2e", 0.459, 0.25, 0.1729], ["O", "2e", 0.6712, 0.25, 0.5511], ["O", "2e", 0.8585, 0.25, 0.9682]], "relaxed_in": "r²SCAN+rVV10", "starting_structure": "a calculated one from the Materials Project"}, "values": {"band_gap_eV": 4.09, "gap_type": "indirect", "valence_top_at": "zone-boundary point k = (0.5, 0, −0.5)", "conduction_bottom_at": "near k = (0.03, 0, −0.08)", "least_direct_gap_eV": 4.32, "least_direct_gap_at": "near k = (0.12, 0, −0.33)", "band_gap_with_spin_orbit_eV": 4.09}, "measured": ["Measured on Nb2O5 (phase not stated): band gap 3.4 eV (n-type).", "Measured on Nb2O5 (orthorhombic, Pbam): band gap 3.5 eV.", "Measured on Nb2O5 (amorphous): band gap 3.4 eV."], "ground_state": {"method": "r²SCAN+rVV10", "program": "dft", "energy_above_hull_meV_per_atom": 68, "band_gap_eV": 3.05, "magnetic_order": "none"}, "notes_on_the_results": {"notes": ["Spin–orbit coupling doesn't change the gap in r²SCAN on this structure, and so is taken not to change HSE06's.", "The remaining notes are on the crystal's structure and ground state.", "The crystal's relaxation moved far from the starting structure.", "The crystal lies 68 meV per atom above another structure of this formula, a measured one (COD 1528678) in space group C2/c."], "on_the_method": {"known_error": "In our tests on 35 oxides of early transition metals to which it gave over 4 eV, HSE06's gap was always wider than the measured one, mostly an edge of absorption, by 1.0 eV on average."}}, "run_times": {"this_property": ["HSE06 single point with band energies (14 atoms, 45 k-points, bands at 11 k-points): 19 s on 16 vCPUs (AMD EPYC).", "r²SCAN single point, 2 runs (14 atoms): 4 s (48 k-points) and 16 s (216 k-points) on 4 vCPUs (AMD EPYC).", "r²SCAN single point with band energies (14 atoms, 48 k-points, bands at 113 k-points): 7 s on 16 vCPUs (AMD EPYC).", "r²SCAN single point with band energies, 2 runs (14 atoms, 48 k-points): 4 s (bands at 11 k-points) and 15 s (bands at 70 k-points) on 4 vCPUs (AMD EPYC).", "r²SCAN+SOC single point with band energies (14 atoms, 48 k-points, with a search for the band edges over many further k-points): 9 s on 16 vCPUs (AMD EPYC).", "Together these used 12 vCPU-minutes.", "Of these, the runs added for a study of the band edges with spin–orbit coupling (methods run: r²SCAN, r²SCAN+SOC) used 6.9 vCPU-minutes.", "A calculation may also rest on runs that weren't added for it."]}}